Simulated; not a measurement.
{"formula": "Au6In2Ga", "space_group": "P-3m1", "property": "plasma frequency and Fermi velocity", "method": {"name": "r²SCAN", "program": "The DFT code and BoltzTraP2 26.3.1", "known_error": "In our tests on 28 metals, its plasma frequencies missed the measured ones by 13% in the median and were mostly too high, most of all in the magnets Fe and FeSn, at 1.7 and 2.6 times the measured."}, "notes": ["BoltzTraP2 interpolated the bands from 366 irreducible k-points. The sums over the Fermi surface are at 300 K, without spin–orbit coupling. The plasma frequency is Drude's, unscreened. All electrons are taken to have one mean free path λ, which isn't calculated. Correlations that make electrons heavier are left out."], "values": {"plasma_frequency_eV": 5.55, "rms_fermi_velocity_1e5_m_per_s": 8.57, "resistivity_times_mean_free_path_1e-16_ohm_m2": 14.8, "lowest_plasma_frequency_eV": 4.88, "highest_plasma_frequency_eV": 5.86, "resistivity_times_mean_free_path_along_best_axis_1e-16_ohm_m2": 13.4, "resistivity_times_mean_free_path_along_worst_axis_1e-16_ohm_m2": 18.4}, "structure": {"cell": {"a": 5.677, "c": 6.831}, "sites": [["Au", "6i", 0.1688, 0.8312, 0.2909], ["In", "2d", "1/3", "2/3", 0.687], ["Ga", "1a", 0, 0, 0]], "relaxed_in": "r²SCAN", "starting_structure": "a calculated one from the Alexandria database"}, "ground_state": {"method": "r²SCAN", "program": "dft", "energy_above_hull_meV_per_atom": 75, "magnetic_order": "none"}, "notes_on_the_results": {"notes": ["The plasma frequency is 5.86 eV in the ab plane and 4.88 along c, with a root mean square of 5.55. On their own k-mesh, these sums have 0.34 states per eV and atom at the Fermi level.", "The resistivity times λ is 13.4 × 10⁻¹⁶ Ω m² in the ab plane and 18.4 along c, with a harmonic mean of 14.8."]}, "run_times": {"this_property": ["r²SCAN single point with band energies (9 atoms, 288 k-points, bands at 55 k-points): 21 s on 4 vCPUs (AMD EPYC).", "r²SCAN single point with band energies, 4 runs (9 atoms, 288 k-points): from 13 s (bands at 131 k-points) to 25 s (bands at 320 k-points) on 16 vCPUs (AMD EPYC), summing to 78 s.", "BoltzTraP2, band interpolation and Boltzmann transport, 3 runs (9 atoms): from 10 s (3 bands, 55 irreducible k-points) to 11 s (4 bands, 366 irreducible k-points) on 4 vCPUs (AMD EPYC), summing to 31 s.", "Together these used 24 vCPU-minutes."]}}